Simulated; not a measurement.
{"formula": "NaMg2TiF8", "space_group": "Cmmm", "property": "band gap", "method": {"name": "HSE06, without phonons or spin–orbit coupling", "program": "dft", "known_error": "In our tests on 44 magnetic insulators of 3d metals, HSE06 missed the measured gap, mostly an edge of absorption, by 0.7 eV on average, and was usually too wide."}, "notes": ["Excitations within a partly filled d shell can absorb light far below this gap.", "The remaining notes are on the crystal's structure and ground state.", "r²SCAN+U can choose the wrong magnetic order, or give one to a crystal that really has none.", "A U can give moments to a compound with one d electron that really has none, as it does the metal SrVO₃, and VO₂, whose ions really pair."], "caution": "The crystal's structure or ground state is in some doubt; see the notes after the results.", "structure": {"cell": {"a": 6.743, "b": 6.769, "c": 6.258}, "sites": [["Na", "2a", 0, 0, 0], ["Mg", "4l", 0, 0.5, 0.2441], ["Ti", "2d", 0, 0, 0.5], ["F", "4i", 0, 0.318, 0], ["F", "4j", 0, 0.3031, 0.5], ["F", "8o", 0.2075, 0, 0.2816]], "relaxed_in": "r²SCAN+U (U = 1.4 eV on Ti)", "starting_structure": "a calculated one from the Alexandria database"}, "values": {"band_gap_eV": 3.35, "gap_type": "direct", "valence_top_at": "Γ", "conduction_bottom_at": "Γ", "least_direct_gap_eV": 3.35, "sizes_of_the_largest_moments_within_atomic_spheres_μB": {"Ti": 0.72}}, "ground_state": {"method": "r²SCAN+U", "program": "dft", "energy_above_hull_meV_per_atom": 34, "band_gap_eV": 2.05, "magnetic_order": "ferromagnetic", "kind_of_order_is_decided_in_this_method": false}, "notes_on_the_results": {"notes": ["Both edges belong to the majority spin.", "The remaining notes are on the crystal's structure and ground state.", "The magnetic order is undecided, since the lowest states are too close to rank with confidence.", "The gap depends on the order: in r²SCAN+U and on the same k-points, another state, with opposed spins and no net moment, has a gap that is 0.12 eV wider."]}, "run_times": {"this_property": ["HSE06 single point with band energies (12 atoms, 54 k-points, bands at 4 k-points, spin-polarised): 26 s on 16 vCPUs (Intel Xeon)."]}}